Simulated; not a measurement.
{"formula": "Cs2CdO2", "space_group": "C2/m", "property": "orbital make-up of the electronic states", "method": {"name": "r²SCAN+rVV10, with Löwdin's projections of the states", "program": "our DFT code", "known_error": "In our tests on 61 crystals, our DFT code and VASP agreed within 0.05 eV on a centre and 1 point on a share nine times in ten, but another choice of orbitals often changes a share by 10 to 60% of itself, and typically moves a centre by 0.1 eV, or by 0.3 for an early metal's d and 0.7 for a metal's p."}, "notes": ["Our DFT code projects the states on free atoms' orbitals, made orthogonal by Löwdin's method, and our own script averages over energy, so counts and shares are approximate.", "A shell's centre is the mean energy of the middle 80% of its filled states, over all its element's atoms, and its marks are the means around their 10% and 90% points. Its count includes its share of the bonds, so a formally empty shell has one too.", "What a shell has below the lowest energy that is counted, as in the 2s bands of N, O and F, is left out, so its count can be short.", "In our tests against measurement (in arXiv:1505.05245 and arXiv:2007.11150), r²SCAN put the d states of Zn and Cd 1.6 to 3.2 eV too high.", "Energies are from the valence-band top, and states are counted down to −12 eV, or −17 for Cs 5p and Cd 4d. A shell may have gaps between its marks, so its centre is a mean and needn't be a level. Weight in a distant band can pull a mark far out, and the centre too.", "The shares of the highest filled and the lowest empty state are means over any states that are degenerate with them. Those within 0.3 eV can differ, since a flatter band nearby can outweigh that state.", "The empty d shell of Cs isn't projected on, so the other atoms' shares take in part of that weight.", "These states are calculated without spin–orbit coupling, which would split Cs 5p.", "The remaining notes are on the crystal's structure and ground state.", "The gap of an oxide of Zn, Cd, In or tetravalent Sn in r²SCAN+rVV10 is often half the real one."], "caution": "Some of these results are doubtful; see the notes after them.", "structure": {"cell": {"a": 12.721, "b": 6.159, "c": 7.754, "beta": 120.31}, "sites": [["Cs", "4i", 0.0178, 0, 0.2565], ["Cs", "4i", 0.328, 0, 0.8966], ["Cd", "4i", 0.3582, 0, 0.3882], ["O", "4i", 0.1941, 0, 0.1364], ["O", "4i", 0.4881, 0, 0.6866]], "relaxed_in": "r²SCAN+rVV10", "starting_structure": "a calculated one from the Open Quantum Materials Database"}, "values": {"filled_shells": {"Cs 5p": {"electrons_per_atom": 5.9, "centre_eV": -7.92, "lower_mark_eV": -8.6, "upper_mark_eV": -7.2}, "Cd 4d": {"electrons_per_atom": 9.9, "centre_eV": -7.27, "lower_mark_eV": -7.8, "upper_mark_eV": -6.7}, "O 2p": {"electrons_per_atom": 5.3, "centre_eV": -1.12, "lower_mark_eV": -3.7, "upper_mark_eV": -0.2}}, "shares_within_0.3_eV_of_the_valence_band_top_percent": {"O 2p": 89, "Cd 4d": 5, "the rest": 6}, "shares_within_0.3_eV_of_the_conduction_band_bottom_percent": {"O 2p": 21, "Cd 4d": 4, "the rest": 75}, "shares_of_the_highest_filled_state_percent": {"O 2p": 88, "Cd 4d": 5, "the rest": 7}, "shares_of_the_lowest_empty_state_percent": {"O 2p": 20, "Cd 4d": 4, "the rest": 75}}, "ground_state": {"method": "r²SCAN+rVV10", "program": "our DFT code", "energy_above_hull_meV_per_atom": 37, "magnetic_order": "none"}, "notes_on_the_results": {"notes": ["The highest energy at which Cs 5p holds most of the states is −7.50 eV, with no empty range between that and the next filled states.", "The rest of the states lies in shells that aren't named, such as most elements' outer s, or in no orbital, as between the atoms. At the conduction-band bottom it is so large that the named shells are a poor description. Most metals' empty p shells aren't projected on, so their neighbours' counts and shares take in part of that weight.", "The remaining notes are on the crystal's structure and ground state.", "The crystal lies 37 meV per atom above another structure of this formula, one built by analogy with a form of Rb₂CdO₂, in space group Pbcn."]}, "run_times": {"this_property": ["Our DFT code, r²SCAN+rVV10 single point with density of states (10 atoms, 100 k-points, 1,089-point k-mesh for the density of states): 25 s on 16 vCPUs (AMD EPYC)."]}}